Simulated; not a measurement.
{"property": "core-level binding energies and their shifts (XPS)", "surface": "bare W(110)", "species": "What this step leaves on the surface.", "step": "Ligand's decomposition on a metal, on bare W(110): first NMe₂ is adsorbed alone; and in this step it breaks at its C–H bond", "equation": "NMe₂* → MeN=CH₂* + H*", "notation": "A star marks what is bound to the surface.", "molecules": ["HNMe₂, dimethylamine"], "structure_from": "r²SCAN+rVV10 in our DFT code relaxed it, after a search with a learned potential. In that functional the step's energy is -1.12 eV, where a negative one is downhill. That doesn't show that the step occurs, and the product may have lower forms.", "series": ["Core levels after a step on several surfaces: first NMe₂ is adsorbed alone; and in this step it breaks at its C–H bond, changing the surface", "Core levels after a step on bare W(110): first L is adsorbed alone; and in this step it breaks at its C–H bond, changing the ligand L"], "slab": "The slab was cut from the bulk crystal, with 4 atomic layers. The lowest 2 are held at the bulk's places. Here its cell has 64 W, 2 C, N and 6 H in all, on 1.13 nm², which makes 0.88 of the added species per nm².", "definition": "A binding energy is the energy that takes one electron out of that atom's core shell, with the other electrons relaxed and the nuclei held, as in the main line of an X-ray photoelectron spectrum (XPS). It counts from the Fermi level. For a shift from a gas, the clean face's work function is added. A shift is this line less the other, so that a positive one is a higher binding energy. Its initial-state part is the change in the depth of the shell's Kohn–Sham level without a hole, and its final-state part is the rest, which is negative where the hole is better screened. Satellites, multiplets and vibrations are left out.", "method": "Plane-wave PAW DFT in VASP 6.6.1, in r²SCAN, RPBE and PBEsol, all on that one structure, with a cutoff of 450 eV, real-space projectors, Gaussian smearing of 0.15 eV, a Γ-centred 3×3 mesh, and the Coulomb kernel cut off across the vacuum. The PAW files are W_sv_GW, C, N_GW and H. Each energy is the difference of two self-consistent total energies, with and without the hole (ΔSCF). The hole is spherical and has no spin, and the rest of the core is frozen. The runs have no spin. The electron goes to the Fermi level. Our own classical correction, for a charge and its mirror image with the calculated dipole, takes out the repulsion of the hole's periodic images. Charges are Bader's, from critic2, and count the hole's own. They're only a rough guide to a shift, since a hole makes its atom's basin swell, and the border between two atoms of one element moves easily. So a species' gain of Bader electrons overstates what the hole draws from the slab, most of all where its atom is bonded to the surface. A bond here is a distance within about 0.4 Å of the sum of two covalent radii.", "scale": "The calculation gives only differences, so each functional is made to match one measured line of each element, which no shift depends on: N 1s at 405.52 eV in NH3 gas (as given by Jana and Herbert, 2023); C 1s at 290.84 eV in CH4 gas (as given by Wang and Chong, 2025); W 4f7/2 at 31.4 eV from the Fermi level in tungsten (as given by the X-Ray Data Booklet).", "known_errors": "Our lab check was on faces of metals, clean and with atoms or small molecules. r²SCAN missed 19 measured shifts of the substrate's own top atoms by 0.07 eV on average, or 20% of their mean size (RPBE by 0.06 eV and PBEsol by 0.06 eV), and by 0.1 at most, and had the right sign in 15 of the 15 of 0.2 eV or more. It missed 34 binding energies by 0.20 eV on average, or 0.05% (RPBE by 0.26 eV and PBEsol by 0.27 eV), and by 0.7 at most. In a change of those from one species or surface to another it missed by 0.29 eV, or 23% of the changes' mean size. That met our own marks. It had no case like this one, with such a species on this sort of substrate, so these values' errors may be larger. On the molecules by which we chose the PAW files, r²SCAN's shifts differed on average from those of all-electron PySCF, whose whole core relaxes, by 0.04 eV for N (1%; 8 molecules; 0.02 eV in the final-state part alone), 0.05 eV for C (1%; 10 molecules; 0.03 eV in the final-state part alone) and 0.07 eV for W (1%; 4 molecules; 0.03 eV in the final-state part alone). In tests on Al, Cu or Ru, a line moved by 0.02 eV on average and 0.07 at most with the holes twice as far apart, at the same coverage (6 holes, in PBEsol); by 0.01 eV on average and 0.02 at most with a finer k-mesh (6 holes, in PBEsol); by 0.04 eV on average and 0.14 at most with a cutoff of 600 eV and exact projectors (6 holes, in r²SCAN). At the top of a tall species the holes' distance moved one by 0.11 eV. No thicker slab of a metal was tested. No shift of a surface species from a free molecule was checked against measurements, and such a one also has the error of the face's vacuum level. The lines are for this coverage, and include the field of the species in the other cells. In three PBEsol tests outside metals, a quarter of the coverage moved a line by 0.14 to 0.37 eV, or 14 to 27% of the species' change to the vacuum level. A line also depends on its structure: bonds 0.02 Å shorter moved one molecule's Hf 4f by 0.22 eV.", "substrate": {"about": "Its own lines are of a hole in a supercell of 64 atoms of the bulk crystal, at the slab's calculated lattice. The scales' crystals have lattices of their own, so even a pure metal's line can differ a little from the one that sets its scale.", "binding_energy_eV": {"W 4f7/2": {"r²SCAN": 31.39, "RPBE": 31.39, "PBEsol": 31.39}}, "clean_face's_work_function_eV": {"r²SCAN": 4.92, "RPBE": 4.68, "PBEsol": 4.92}, "work_function_with_the_species_in_r²SCAN_eV": 4.26}, "lines": [{"line": "N 1s", "atom": "N1", "which_is": "N in C2H5N, bonded to 2 C, and to 2 W of the surface", "atoms_like_it_with_itself": 1, "bond_lengths_ang": {"C": [1.46, 1.47], "surface W": [2.1, 2.22]}, "height_over_the_clean_face's_outermost_heavy_atom_ang": 1.7, "binding_energy_eV": {"r²SCAN": 398.58, "RPBE": 398.66, "PBEsol": 398.82}, "shifts": [{"from": "free HNMe2's N bonded to H and 2 C", "eV": {"r²SCAN": -1.37, "RPBE": -1.49, "PBEsol": -1.22}, "initial-state_part_in_r²SCAN_eV": 2.5, "final-state_part_in_r²SCAN_eV": -3.87}], "in_r²SCAN": {"bader_charge_without_and_with_the_hole_e": [-1.26, -1.22], "species'_gain_of_bader_electrons_with_the_hole": 0.67, "correction_for_the_hole's_images_already_included_eV": 0.0}}, {"line": "C 1s", "atom": "C2", "which_is": "C in C2H5N, bonded to 2 H and N, and to 2 W of the surface", "atoms_like_it_with_itself": 1, "bond_lengths_ang": {"H": [1.1, 1.16], "N": [1.46], "surface W": [2.25, 2.47]}, "height_over_the_clean_face's_outermost_heavy_atom_ang": 1.7, "binding_energy_eV": {"r²SCAN": 285.1, "RPBE": 285.16, "PBEsol": 285.24}, "shifts": [{"from": "free HNMe2's C bonded to 3 H and N", "eV": {"r²SCAN": -1.38, "RPBE": -1.51, "PBEsol": -1.25}, "initial-state_part_in_r²SCAN_eV": 2.45, "final-state_part_in_r²SCAN_eV": -3.83}], "in_r²SCAN": {"bader_charge_without_and_with_the_hole_e": [-0.19, -0.91], "species'_gain_of_bader_electrons_with_the_hole": 0.68, "correction_for_the_hole's_images_already_included_eV": 0.0}}, {"line": "C 1s", "atom": "C3", "which_is": "C in C2H5N, bonded to 3 H and N", "atoms_like_it_with_itself": 1, "bond_lengths_ang": {"H": [1.09, 1.09, 1.09], "N": [1.47]}, "height_over_the_clean_face's_outermost_heavy_atom_ang": 3.0, "binding_energy_eV": {"r²SCAN": 285.41, "RPBE": 285.44, "PBEsol": 285.39}, "shifts": [{"from": "free HNMe2's C bonded to 3 H and N", "eV": {"r²SCAN": -1.08, "RPBE": -1.23, "PBEsol": -1.1}, "initial-state_part_in_r²SCAN_eV": 1.48, "final-state_part_in_r²SCAN_eV": -2.56}], "in_r²SCAN": {"bader_charge_without_and_with_the_hole_e": [0.3, -0.8], "species'_gain_of_bader_electrons_with_the_hole": 0.5, "correction_for_the_hole's_images_already_included_eV": -0.06}}, {"line": "W 4f7/2", "atom": "W4", "which_is": "surface W bonded to H and 10 W, and to C of the species", "atoms_like_it_with_itself": 2, "bond_lengths_ang": {"H": [2.04], "W": "2.68 to 3.28", "species C": [2.25]}, "height_over_the_clean_face's_outermost_heavy_atom_ang": 0.0, "binding_energy_eV": {"r²SCAN": 31.27, "RPBE": 31.27, "PBEsol": 31.27}, "shifts": [{"from": "the substrate's own line", "eV": {"r²SCAN": -0.12, "RPBE": -0.12, "PBEsol": -0.12}, "initial-state_part_in_r²SCAN_eV": 0.0, "final-state_part_in_r²SCAN_eV": -0.12}], "in_r²SCAN": {"bader_charge_without_and_with_the_hole_e": [0.15, -0.43], "range_of_the_like_atoms'_initial-state_shifts_from_this_one_eV": [0.0, 0.13], "correction_for_the_hole's_images_already_included_eV": 0.0}}, {"line": "W 4f7/2", "atom": "W5", "which_is": "surface W bonded to H and 10 W", "atoms_like_it_with_itself": 2, "bond_lengths_ang": {"H": [1.91], "W": "2.68 to 3.17"}, "height_over_the_clean_face's_outermost_heavy_atom_ang": 0.0, "binding_energy_eV": {"r²SCAN": 31.2, "RPBE": 31.2, "PBEsol": 31.2}, "shifts": [{"from": "the substrate's own line", "eV": {"r²SCAN": -0.19, "RPBE": -0.19, "PBEsol": -0.19}, "initial-state_part_in_r²SCAN_eV": -0.07, "final-state_part_in_r²SCAN_eV": -0.12}], "in_r²SCAN": {"bader_charge_without_and_with_the_hole_e": [0.11, -0.48], "correction_for_the_hole's_images_already_included_eV": 0.0}}, {"line": "W 4f7/2", "atom": "W6", "which_is": "surface W bonded to 10 W, and to N of the species", "atoms_like_it_with_itself": 2, "bond_lengths_ang": {"W": "2.71 to 3.19", "species N": [2.22]}, "height_over_the_clean_face's_outermost_heavy_atom_ang": 0.1, "binding_energy_eV": {"r²SCAN": 31.28, "RPBE": 31.28, "PBEsol": 31.29}, "shifts": [{"from": "the substrate's own line", "eV": {"r²SCAN": -0.11, "RPBE": -0.11, "PBEsol": -0.1}, "initial-state_part_in_r²SCAN_eV": 0.02, "final-state_part_in_r²SCAN_eV": -0.13}], "in_r²SCAN": {"bader_charge_without_and_with_the_hole_e": [0.25, -0.32], "range_of_the_like_atoms'_initial-state_shifts_from_this_one_eV": [0.0, 0.13], "correction_for_the_hole's_images_already_included_eV": 0.0}}], "agreement_of_the_functionals": {"shifts_whose_sign_they_agree_on": 5, "shifts_whose_sign_they_disagree_on": 0, "other_shifts_within_0.1_eV_of_zero_in_one_or_more": 1, "their_mean_span": "0.12 eV, or 17% of the shifts' mean size"}, "clean_face's_top_atoms'_binding_energies_in_r²SCAN_eV": ["W bonded to 10 W, 0.0 Å deep: 31.16", "W bonded to 14 W, 2.2 Å deep: 31.40"], "structure": {"about": "In Å, with z along the outward normal. The atoms with lines are numbered, and the rest of the species and the slab's nearest atoms follow.", "cell_ang": [[10.951, 0.0, 0.0], [-3.65, 10.325, 0.0], [0.0, 0.0, 21.0]], "atoms": ["N1 0.00 0.00 0.00", "C2 0.49 -1.37 0.04", "C3 -0.09 0.66 1.31", "W4 -0.62 -2.30 -1.69", "W5 -6.07 -2.24 -1.68", "W6 -1.50 0.36 -1.60", "H -0.38 -2.08 0.32", "H 1.22 -1.56 0.84", "H 0.88 0.63 1.81", "H -0.84 0.17 1.93", "H -0.38 1.70 1.16", "H -7.34 -1.33 -0.58", "W 1.24 0.41 -1.65", "W 2.10 -2.22 -1.63", "W -6.98 -3.52 -3.86", "W -1.52 -3.54 -3.89", "W -5.15 -0.95 -3.86", "W 0.33 -4.83 -1.72", "W -2.38 2.92 -1.70", "W 0.32 -0.94 -3.85", "W -3.34 -2.23 -1.70", "W -4.21 0.33 -1.70", "W -5.15 -4.81 -1.70", "W -0.58 1.63 -3.85", "W -2.41 -0.95 -3.85", "W -6.99 0.36 -1.68", "W 1.23 -3.52 -3.86", "W -2.42 -4.83 -1.71", "W -7.89 -0.94 -3.85", "W -4.24 -3.53 -3.86", "W -7.91 -4.79 -1.70", "W -3.31 1.62 -3.86", "W 0.33 2.98 -1.72"]}, "run_times": ["the ground state of a slab in VASP, in PBEsol and then RPBE and then r²SCAN (73 atoms): 5,066 s on 16 vCPUs (AMD EPYC).", "a core hole of a slab in VASP, in PBEsol and then RPBE and then r²SCAN, 6 runs (73 atoms): 4,585 to 11,909 s each on 16 vCPUs (AMD EPYC)."]}